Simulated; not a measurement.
{"formula": "NdNbO4", "space_group": "C2/c", "property": "electronic permittivity and Born charges", "method": {"name": "HSE06 perturbation theory, with the ions held, on the structure from r²SCAN", "program": "our DFT code", "known_error": "In our tests of HSE06 on 19 crystals without moments, the electronic permittivity was typically 2% from the measured one, and at worst 35% too low, but no tested crystal had 4f in the core."}, "notes": ["The indices and the reflectance, at normal incidence, hold well below the gap and above the vibrations, and the polarisability is by Clausius and Mossotti's relation. A single permittivity is a mean over directions, and the single index and the reflectance follow from the mean electronic permittivity. The principal indices are listed lowest first, and the birefringence is their spread.", "Tensors have x along a and y in the plane of a and b, and a Born tensor is that of the atom at its site's listed position, with a row for each direction of the field. An element's sites are numbered in the structure's order.", "The structure's stability wasn't tested in HSE06.", "The remaining notes are on the crystal's structure and ground state.", "Nd is calculated as trivalent, with its 4f electrons held in the core, so their moment and levels are left out. Its PAW file is pslibrary's, regenerated with an added f projector that was set by agreement with VASP.", "The gap in r²SCAN is usually too narrow, but the 4f levels that are left out, above all Pr's and Tb's, can really lie inside a wide gap, and make the real one narrower still."], "structure": {"cell": {"a": 7.303, "b": 11.363, "c": 5.197, "beta": 131.76}, "sites": [["Nd", "4e", 0, 0.1284, 0.25], ["Nb", "4e", 0, 0.608, 0.25], ["O", "8f", 0.1527, 0.2928, 0.6598], ["O", "8f", 0.2421, 0.4665, 0.1852]], "relaxed_in": "r²SCAN", "starting_structure": "a measured one from the Crystallography Open Database"}, "values": {"electronic_permittivity": 4.18, "refractive_index": 2.04, "principal_refractive_indices": [2.005, 2.031, 2.096], "birefringence": 0.091, "reflectance_below_the_gap": 0.118, "electronic_polarisability_Å3_per_formula_unit": 9.88, "electronic_permittivity_tensor": [[4.29, 0, -0.13], [0, 4.02, 0], [-0.13, 0, 4.23]], "born_charges_e": [{"site": "Nd", "mean": 4.37, "tensor": [[4.58, 0, -0.05], [0, 4.08, 0], [0.39, 0, 4.44]]}, {"site": "Nb", "mean": 5.37, "tensor": [[5.55, 0, -0.43], [0, 5.1, 0], [-0.93, 0, 5.45]]}, {"site": "O1", "mean": -2.42, "tensor": [[-3.32, 1.03, 0.38], [0.96, -2.46, -0.55], [0.42, -0.49, -1.47]]}, {"site": "O2", "mean": -2.45, "tensor": [[-1.74, -0.04, -0.13], [-0.13, -2.13, -0.71], [-0.15, -0.74, -3.47]]}]}, "ground_state": {"method": "r²SCAN", "program": "our DFT code", "energy_above_hull_meV_per_atom": 0, "magnetic_order_without_4f_moments": "none"}, "notes_on_the_results": {"notes": ["The field's first k-mesh was too coarse, so HSE06's response is from a finer one."]}, "run_times": {"this_property": ["Our DFT code, HSE06 single point (12 atoms, 16 k-points): 23 s on 16 vCPUs (AMD EPYC).", "Our DFT code, HSE06 DFPT permittivity and Born charges with their ground state, 2 runs (12 atoms): 4.0 min (16 k-points) and 8.4 min (60 k-points) on 16 vCPUs (AMD EPYC).", "Together these used 3.4 vCPU-hours."]}}